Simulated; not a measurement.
{"formula": "LaSi2", "space_group": "I4_1/amd", "property": "relaxed structure and ground state", "method": {"name": "rVV10", "program": "VASP 6.6.1", "in_general": "The crystal is relaxed with density functional theory in VASP, a plane-wave PAW code, using rVV10, a nonlocal van der Waals functional, with spin. DFT starts from a learned potential's guess (PET-MAD or PET-OMat) where that lies near the starting structure, and from the starting structure too where the guess goes far. A few collinear magnetic orders are tried wherever a moment survives, and the relaxation keeps the starting symmetry unless such an order lowers it. All this is at 0 K, for perfectly ordered crystals, without zero-point energy, spin–orbit coupling or a Hubbard U. VASP gives the energies, forces and stresses, and our own optimiser moves the atoms and the cell, with the stress corrected for the finite cutoff."}, "structure": {"origin_choice": 2, "cell": {"a": 4.377, "c": 13.935}, "sites": [["La", "4a", 0, 0.75, 0.125], ["Si", "8e", 0, 0.25, 0.2903]], "relaxed_in": "rVV10", "starting_structure": "a calculated one from the Materials Project", "before_relaxation": {"space_group": "I4_1/amd", "origin_choice": 2, "cell": {"a": 4.388, "c": 13.61}, "sites": [["La", "4a", 0, 0.75, 0.125], ["Si", "8e", 0, 0.25, 0.2892]]}}, "values": {"volume_Å3_per_atom": 22.25, "density_g_per_cm3": 4.85, "formation_energy_eV_per_atom": -0.568, "band_gap_eV": 0.0, "magnetic_order": "none"}, "notes_on_the_results": {"notes": ["Relaxed LaSi₂: space group I4_1/amd, 6 atoms in the primitive cell, 22.25 Å³ per atom, 4.85 g/cm³", "Neighbours: La has 12 Si (4 at 3.18 and 8 at 3.31 Å). Si has 3 Si (1 at 2.36 and 2 at 2.46 Å) and 6 La (2 at 3.18 and 4 at 3.31 Å).", "Formation energy: −0.568 eV per atom, from double hcp La (space group P6_3/mmc) and Si (space group Fd-3m).", "Magnetism: no moments. No lower state came from starting with parallel spins.", "Band gap (rVV10): none, so it is a metal. The density of states at the Fermi level, averaged over about 0.1 eV, is 0.55 per eV per atom."]}, "run_times": {"this_calculation": ["VASP, rVV10 single point, 4 runs (6 atoms): from 26 s (36 k-points, spin-polarised, light settings) to 55 s (200 k-points, light settings) on 16 vCPUs (AMD EPYC), summing to 2.7 min.", "The learned potential PET-OMat, finite-difference Hessian to precondition DFT's relaxation, 2 runs (6 atoms): 8 to 9 s each on 4 vCPUs (AMD EPYC).", "VASP, rVV10 relaxation, 2 runs (6 atoms, 5 steps): 2.1 min (147 k-points) and 2.5 min (400 k-points) on 16 vCPUs (AMD EPYC).", "VASP, rVV10 single point with band energies (6 atoms, 400 k-points, bands at 87 k-points): 59 s on 16 vCPUs (AMD EPYC).", "Together these used 2.2 vCPU-hours."]}}